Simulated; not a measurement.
{"formula": "Ba3Al2O5Cl2", "space_group": "I2_13", "property": "spin–orbit splittings at the band edges", "method": {"name": "r²SCAN with spin–orbit coupling", "program": "dft", "known_error": "In our tests on 11 semiconductors with no atom heavier than tellurium, r²SCAN's split-off energies were typically 5% under the measured ones (in Carrier and Wei, arXiv:cond-mat/0403409), while its gaps are usually too narrow, and its spin splittings have had only one test against measurement (Sakano et al., arXiv:1205.3005)."}, "notes": ["The bands, and so the gap, were made self-consistent with spin–orbit coupling, with no atom moved.", "Coordinates of k are in the reciprocal axes of the conventional cell.", "The remaining notes are on the crystal's structure and ground state.", "The gap in r²SCAN is typically 20 to 30% too narrow, by our tests."], "structure": {"cell": {"a": 9.748}, "sites": [["Ba", "12b", 0.4062, 0, 0.25], ["Al", "8a", 0.0952, 0.0952, 0.0952], ["O", "8a", 0.4928, 0.4928, 0.4928], ["O", "12b", 0.1282, 0, 0.25], ["Cl", "8a", 0.3079, 0.3079, 0.3079]], "relaxed_in": "r²SCAN", "starting_structure": "a guess, made by putting other elements into another crystal's structure, and relaxing or resizing it with learned potentials"}, "values": {"r²SCAN_gap_without_the_coupling_eV": 4.97, "r²SCAN_gap_with_the_coupling_eV": 4.95, "valence_top_at": "near k = (0.08, 0, 0)", "conduction_bottom_at": "Γ", "valence_spin_splitting_meV": 4, "valence_spin_splitting_coefficient_α_eV_Å": "under 0.05", "conduction_spin_splitting_meV": 0, "conduction_spin_splitting_coefficient_α_eV_Å": "under 0.05"}, "ground_state": {"method": "r²SCAN", "program": "dft", "energy_above_hull_meV_per_atom": 0, "magnetic_order": "none"}, "notes_on_the_results": {"notes": ["Without the coupling, neither edge is a threefold level that lies clear of the other bands, so no split-off energy is given.", "Spins at the valence edge: the band's two branches lie 3.9 meV apart. The edge lies 0.054 Å⁻¹ from Γ, where time reversal makes them meet, and 1.1 meV higher than the band there. Near Γ they have no splitting that is linear in k, or one with a coefficient under 0.05 eV Å. The fit gives about 0.037, which is too small to be resolved here.", "Spins at the conduction edge: the band's two branches lie within 1 meV of each other. Near Γ they have no splitting that is linear in k, or one with a coefficient under 0.05 eV Å."]}, "run_times": {"this_property": ["r²SCAN+SOC single point with band energies (24 atoms, 3×3×3 k-mesh, with a search for the band edges over many further k-points): 1.8 min on 16 vCPUs (Intel Xeon)."]}}